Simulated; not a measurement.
{"formula": "Sr3MgRh2O9", "space_group": "P-3m1", "property": "orbital make-up of the electronic states", "method": {"name": "r²SCAN, with Löwdin's projections of the states", "program": "our DFT code", "known_error": "In our tests on 61 crystals, our DFT code and VASP agreed within 0.05 eV on a centre and 1 point on a share nine times in ten, but another choice of orbitals often changes a share by 10 to 60% of itself, and typically moves a centre by 0.1 eV, or by 0.3 for an early metal's d and 0.7 for a metal's p."}, "notes": ["Our DFT code projects the states on free atoms' orbitals, made orthogonal by Löwdin's method, and our own script averages over energy, so counts and shares are approximate.", "A shell's centre is the mean energy of the middle 80% of its filled states, over all its element's atoms, and its marks are the means around their 10% and 90% points. Its count includes its share of the bonds, so a formally empty shell has one too.", "What a shell has below the lowest energy that is counted, as in the 2s bands of N, O and F, is left out, so its count can be short.", "Energies are from the Fermi level, and states are counted down to −12 eV. A shell may have gaps between its marks, so its centre is a mean and needn't be a level. Weight in a distant band can pull a mark far out, and the centre too.", "Densities of states are of both spins, and are converged to about 5%, except beside narrow peaks and in dips. Those at the Fermi level are averaged over about 0.1 eV, so beside a steep edge they take in its tail.", "The rest of the states lies in shells that aren't named, such as most elements' outer s, or in no orbital, as between the atoms. Most metals' empty p shells aren't projected on, so their neighbours' counts and shares take in part of that weight.", "The empty d shell of Sr is projected on for the shares, and not for the counts.", "The d shell of Sr is wide enough to take in part of the neighbours' states, so its weight at the Fermi level can be too high.", "The remaining notes are on the crystal's structure and ground state.", "Without a U, r²SCAN can turn an insulating oxide or halide with moments into a metal.", "r²SCAN can give a metal moments that are too large, or that the real one lacks, and can choose the wrong order."], "caution": "The crystal's structure or ground state is in some doubt; see the notes after the results.", "values": {"filled_shells": {"Rh 4d": {"electrons_per_atom": 6.7, "centre_eV": -4.76, "lower_mark_eV": -7.0, "upper_mark_eV": -0.7}, "O 2p": {"electrons_per_atom": 5.1, "centre_eV": -3.12, "lower_mark_eV": -6.2, "upper_mark_eV": -1.1}}, "states_at_the_fermi_level_per_eV_per_atom": 0.21, "mean_states_per_eV_per_atom_in_ranges_from_the_fermi_level": {"−1.5 to 0 eV": 0.49, "−0.3 to 0 eV": 0.17, "0 to 0.3 eV": 0.44, "0 to 1.5 eV": 0.19}, "shares_at_the_fermi_level_percent": {"O 2p": 50, "Rh 4d": 44, "Sr 4d": 3, "the rest": 2}, "states_at_the_fermi_level_per_eV_per_atom_of_its_element": {"Sr 4d": 0.034, "Rh 4d": 0.7, "O 2p": 0.18}}, "structure": {"cell": {"a": 5.553, "c": 6.814}, "sites": [["Sr", "1a", 0, 0, 0], ["Sr", "2d", "1/3", "2/3", 0.3388], ["Mg", "1b", 0, 0, 0.5], ["Rh", "2d", "1/3", "2/3", 0.831], ["O", "3e", 0.5, 0, 0], ["O", "6i", 0.1709, 0.8291, 0.6723]], "relaxed_in": "r²SCAN", "starting_structure": "a calculated one from the Alexandria database"}, "ground_state": {"method": "r²SCAN", "program": "our DFT code", "energy_above_hull_meV_per_atom": 0, "magnetic_order": "antiferromagnetic"}, "notes_on_the_results": {"notes": ["Within 1.5 eV of the Fermi level the density of states, per eV and atom and averaged over about 0.1 eV, is highest (0.90) at −0.80 eV. Unaveraged, it is under 0.002, as in a gap or a very light band, from about +0.48 to +1.08 eV.", "The remaining notes are on the crystal's structure and ground state.", "The Rh ions lie on a symmetry axis and, by a rough count from the net moment, may have their d level partly filled. Uniform strains that split it led to no clearly lower state, but no run started from a Jahn–Teller distortion that alternates from ion to ion. So r²SCAN could have missed a gap that needs such a distortion, or an order of the orbitals or charges.", "The ground state leaves out spin–orbit coupling, which is strong on Rh, and can change or remove the moments, and with them the order and any gap."]}, "run_times": {"this_property": ["Our DFT code, r²SCAN single point with density of states, 2 runs (30 atoms, 192 k-points, 980-point k-mesh for the density of states, spin-polarised): 63 s each on 16 vCPUs (AMD EPYC).", "Of these, the runs added for the analysis of the shells (methods run: r²SCAN) used 17 vCPU-minutes.", "Of these, the runs added for the analysis of the Fermi level (methods run: r²SCAN) used 17 vCPU-minutes.", "A calculation may also rest on runs that weren't added for it."]}}